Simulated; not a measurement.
{"formula": "SrMnRuP2", "space_group": "I-4m2", "property": "plasma frequency and Fermi velocity", "method": {"name": "r²SCAN", "program": "The DFT code and BoltzTraP2 26.3.1", "known_error": "In our tests on 28 metals, its plasma frequencies missed the measured ones by 13% in the median and were mostly too high, most of all in the magnets Fe and FeSn, at 1.7 and 2.6 times the measured."}, "notes": ["BoltzTraP2 interpolated the bands from 314 irreducible k-points. The sums over the Fermi surface are at 300 K, without spin–orbit coupling, averaged over magnetic domains. The plasma frequency is Drude's, unscreened. All electrons are taken to have one mean free path λ, which isn't calculated. Correlations that make electrons heavier are left out.", "These are the figures of the magnetic order that is given, and can change much with that order.", "The remaining notes are on the crystal's structure and ground state.", "r²SCAN can give a metal moments that are too large, or that the real one lacks, and can choose the wrong order."], "caution": "The crystal's structure or ground state is in some doubt; see the notes after the results.", "values": {"plasma_frequency_eV": 2.51, "rms_fermi_velocity_1e5_m_per_s": 3.11, "resistivity_times_mean_free_path_1e-16_ohm_m2": 25.7, "lowest_plasma_frequency_eV": 1.24, "highest_plasma_frequency_eV": 2.94, "resistivity_times_mean_free_path_along_best_axis_1e-16_ohm_m2": 18.9, "resistivity_times_mean_free_path_along_worst_axis_1e-16_ohm_m2": 91.6}, "structure": {"cell": {"a": 3.921, "c": 11.912}, "sites": [["Sr", "2a", 0, 0, 0], ["Mn", "2c", 0, 0.5, 0.25], ["Ru", "2d", 0, 0.5, 0.75], ["P", "4e", 0, 0, 0.3573]], "relaxed_in": "r²SCAN", "starting_structure": "a calculated one from the Open Quantum Materials Database"}, "ground_state": {"method": "r²SCAN", "program": "dft", "energy_above_hull_meV_per_atom": 100, "magnetic_order": "antiferromagnetic", "kind_of_order_is_decided_in_this_method": false}, "notes_on_the_results": {"notes": ["The plasma frequency is 2.94 eV in the ab plane and 1.24 along c, with a root mean square of 2.51. On their own k-mesh, these sums have 0.45 states per eV and atom at the Fermi level.", "The resistivity times λ is 18.9 × 10⁻¹⁶ Ω m² in the ab plane and 91.6 along c, with a harmonic mean of 25.7.", "The remaining notes are on the crystal's structure and ground state.", "The magnetic order is undecided, since the lowest states are too close to rank with confidence.", "In its magnetic order, a distortion strains the crystal by up to 0.5% and shifts atoms by up to 0.03 Å, which is averaged out in the structure that is given."]}, "run_times": {"this_property": ["r²SCAN single point with band energies, 3 runs (10 atoms, 800 k-points, spin-polarised): from 35 s (bands at 124 k-points) to 61 s (bands at 320 k-points) on 16 vCPUs (AMD EPYC), summing to 2.3 min.", "BoltzTraP2, band interpolation and Boltzmann transport, 2 runs (10 atoms, 12 bands): 3 s (124 irreducible k-points) and 3 s (314 irreducible k-points) on 4 vCPUs (AMD EPYC).", "Together these used 37 vCPU-minutes."]}}